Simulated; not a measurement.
{"formula": "K4Pu3ZrS8", "space_group": "R-3m", "property": "plasma frequency and Fermi velocity", "method": {"name": "r²SCAN+rVV10", "program": "The DFT code and BoltzTraP2 26.3.1", "known_error": "In our tests on 28 metals, its plasma frequencies missed the measured ones by 13% in the median and were mostly too high, most of all in the magnets Fe and FeSn, at 1.7 and 2.6 times the measured."}, "notes": ["BoltzTraP2 interpolated the bands from 3009 irreducible k-points. The sums over the Fermi surface are at 300 K, without spin–orbit coupling. The plasma frequency is Drude's, unscreened. All electrons are taken to have one mean free path λ, which isn't calculated. Correlations that make electrons heavier are left out.", "In reality an actinide's 5f bands are much changed by spin–orbit coupling and by correlation, which are left out, so these figures are only a rough guide wherever those bands reach the Fermi level.", "These are the figures of the magnetic order that is given, and can change much with that order.", "The remaining notes are on the crystal's structure and ground state.", "A partly filled 5f shell has several states in r²SCAN, and a calculation can end in one that is up to 0.1 eV per atom above the lowest, with another gap and another ranking of the magnetic orders. In our tests, r²SCAN's volumes for metals with moments on plutonium ran from 6% too small to 10% too large.", "The ground state's moments on plutonium are the spins alone, without the orbital moments that spin–orbit coupling brings. The real moments on plutonium, and their order, may be quite different, and in many such metals they vanish.", "DFT can miss strong correlation in the 5f bands of plutonium, so the real states at the Fermi level may be quite different.", "r²SCAN+rVV10 can give a metal moments that are too large, or that the real one lacks, and can choose the wrong order."], "caution": "The crystal's structure or ground state is in some doubt; see the notes after the results.", "structure": {"cell": {"a": 8.105, "c": 21.713}, "sites": [["K", "3a", 0, 0, 0], ["K", "9e", 0.5, 0, 0], ["Pu", "9d", 0.5, 0, 0.5], ["Zr", "3b", 0, 0, 0.5], ["S", "6c", 0, 0, 0.2373], ["S", "18h", 0.1563, 0.8437, 0.5671]], "relaxed_in": "r²SCAN+rVV10", "starting_structure": "a calculated one from the Alexandria database"}, "values": {"plasma_frequency_eV": 0.76, "rms_fermi_velocity_1e5_m_per_s": 1.02, "resistivity_times_mean_free_path_1e-16_ohm_m2": 113, "lowest_plasma_frequency_eV": 0.48, "highest_plasma_frequency_eV": 0.87, "resistivity_times_mean_free_path_along_best_axis_1e-16_ohm_m2": 86.0, "resistivity_times_mean_free_path_along_worst_axis_1e-16_ohm_m2": 298, "spin_polarisation_of_current_percent": 100}, "ground_state": {"method": "r²SCAN+rVV10", "program": "dft", "energy_above_hull_meV_per_atom": 11, "magnetic_order": "ferromagnetic", "kind_of_order_is_decided_in_this_method": false}, "notes_on_the_results": {"notes": ["The plasma frequency is 0.87 eV in the ab plane and 0.48 along c, with a root mean square of 0.76.", "The resistivity times λ is 86.0 × 10⁻¹⁶ Ω m² in the ab plane and 298 along c, with a harmonic mean of 113.", "The mean plasma frequency is 0.76 eV for the majority spin and 0.01 eV for the minority spin, which add in squares. In these sums the two spins have 0.55 and 0.00 states per eV and atom. With one relaxation time, the current's spin polarisation is 100%, in favour of the majority spin.", "The remaining notes are on the crystal's structure and ground state.", "The magnetic order is undecided, since the lowest states are too close to rank with confidence.", "Spin–orbit coupling takes the ground state's density of states at the Fermi level from 0.53 to 0.76 per eV per atom. So large a change may come from a sharp peak, and is then unreliable."]}, "run_times": {"this_property": ["r²SCAN+rVV10 single point with band energies, 19 runs (16 atoms, 8×8×8 k-mesh, spin-polarised): from 2.1 min (bands at 320 k-points) to 10 min (bands at 430 k-points) on 16 vCPUs, summing to 95 min.", "BoltzTraP2, band interpolation and Boltzmann transport, 6 runs (16 atoms): from 3 s (10 bands, 32 irreducible k-points) to 67 s (11 bands, 3,009 irreducible k-points) on 4 vCPUs, summing to 91 s.", "Together these used 25 vCPU-hours."]}}